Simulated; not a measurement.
{"formula": "SrAu2SiSe4", "space_group": "I222", "property": "large polarons", "method": {"name": "r²SCAN+rVV10, by Fröhlich's model and Feynman's solution of it, from the band masses, the Born charges and the vibrations at Γ, with the response to a field in r²SCAN", "program": "dft", "known_error": "In our tests on six simple semiconductors and halides, the electrons' coupling lay within 20% of the value that follows from measurements in five (listed by Devreese, arXiv:cond-mat/0004497) and was half of it in CuCl (whose measured phonon we took from memory), and holes, edges of d or f bands and compounds of Pb, Bi or Po weren't tested."}, "notes": ["Spin–orbit coupling is left out. Where an edge is made of the levels of Au or Se, other than s levels, it can change that carrier's mass severalfold, and the other values change with the mass.", "Masses are in electron masses, at the polar phonons' energy from each band edge, and α is the Fröhlich coupling. The model leaves out short-range forces, which can trap a carrier whatever its α.", "Here k is in the reciprocal vectors of the cell that is given."], "caution": "Some of these results are doubtful; see the notes after them.", "structure": {"cell": {"a": 6.576, "b": 7.699, "c": 8.185}, "sites": [["Sr", "2a", 0, 0, 0], ["Au", "4h", 0.5, 0.3099, 0], ["Si", "2d", 0, 0.5, 0], ["Se", "8k", 0.1938, 0.3285, 0.1693]], "relaxed_in": "r²SCAN+rVV10", "starting_structure": "a calculated one, made by putting other elements into a structure from the Materials Project or the Crystallography Open Database and relaxing it with the learned potential PET-OMat"}, "values": {"electron_frohlich_coupling": null, "electron_polaron_binding_meV": null, "electron_polaron_mass_m_e": null, "hole_frohlich_coupling": null, "hole_polaron_binding_meV": null, "hole_polaron_mass_m_e": null, "mean_longitudinal_polar_phonon_meV": null}, "ground_state": {"method": "r²SCAN+rVV10", "program": "dft", "energy_above_hull_meV_per_atom": 49, "magnetic_order": "none"}, "notes_on_the_results": {"notes": ["A polar vibration is so soft that the coupling depends on small errors in the forces. The lowest polar one lies at 23 cm⁻¹, and its kinetic energy is 59% Sr, 24% Se and 17% Au. Adding (2.5 meV)² to the square of each vibration's energy changes the coupling by more than our limit of 8%.", "ε∞ is 6.89 and ε₀ is 17.2, and 1/ε∞ − 1/ε₀, as a mean over directions, is 0.0833. The longitudinal polar modes that screen most lie between 4 and 49 meV. One mean stands for them only roughly. Of all this, only ε∞ counts as a value.", "Electrons, at Γ: the conductivity mass is 0.25, and α uses ⟨√m⟩² = 0.26. Summed over the polar modes, α is 1.76, and with a mean phonon of 10 meV the length √(ħ/2mω) is 39.6 Å. The polaron is bound by 17.1 meV, and its mass is 0.35. None of these numbers for the electrons counts as a value, since they rest on that soft vibration.", "Holes, at the zone-boundary point k = (0, 0, 1): the conductivity mass is 0.45, and α uses ⟨√m⟩² = 0.54. Summed over the polar modes, α is 2.47, and with a mean phonon of 10 meV the length √(ħ/2mω) is 27.1 Å. The polaron is bound by 24.6 meV, and its mass is 0.89. With the band's anisotropy, the coupling is taken to add to the polaron's mass as α = 3.22 would in a round band. By direction and band, the masses run from about 0.26 to 2.7 or more, so one mass stands for them only roughly. None of these numbers for the holes counts as a value, since they rest on that soft vibration.", "With so narrow a calculated gap, ε∞ and a light band's mass can be far off, and the polarons' values with them.", "The remaining notes are on the crystal's structure and ground state.", "At its size, the gap in r²SCAN+rVV10 is typically 20 to 40% too narrow, by our tests, and can be under half the real one."]}, "run_times": {"this_property": ["r²SCAN+rVV10 finite-difference Γ-point phonons with their ground state (8 atoms, 108 k-points): 5.2 min on 4 vCPUs (Intel Xeon 6975P-C).", "r²SCAN+rVV10 finite-difference Γ-point phonons with their ground state (8 atoms, 500 k-points): 4.2 min on 16 vCPUs (AMD EPYC).", "r²SCAN DFPT permittivity and Born charges with their ground state (8 atoms, 108 k-points, further k-points of its own for the field's response): 81 s on 4 vCPUs (Intel Xeon 6975P-C).", "r²SCAN+rVV10 single point with band energies, 2 runs (8 atoms, 108 k-points, bands at 56 k-points): 46 s each on 4 vCPUs (Intel Xeon).", "Together these used 1.7 vCPU-hours."]}}